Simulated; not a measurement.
{"formula": "Ti19Se20", "space_group": "P1", "property": "magnetic ground state among collinear orders", "method": {"name": "r²SCAN", "program": "dft", "known_error": "On metals with no moment on V to Ni or in an f shell in our tests, it told rightly whether a magnet has a net moment or is an antiferromagnet in 4 of 7, gave moments to 7 of 18 that have no magnetic order, and made weak magnets' moments several times too large. Its competing phases and elements may have used any of our builds. Put on one zero, their energies agreed within 0.13 meV per atom in nine of ten, but about one magnetic run in fifty ended in another state."}, "notes": ["The moments are spins alone, and a site's is that within a sphere whose radius is about 0.4 of its atom's shortest bond.", "A label such as Ti8 counts that element's sites, in the structure's order.", "Without a U, r²SCAN can turn an insulating sulfide or selenide with moments into a metal, as r²SCAN did GaV₄S₈ in our tests, though most such metals had no gap in HSE06 either.", "r²SCAN can give a metal moments that are too large, or that the real one lacks, and can choose the wrong order."], "caution": "Some of these results are doubtful; see the notes after them.", "structure": {"cell": {"a": 7.201, "b": 9.563, "c": 11.421, "alpha": 94.93, "beta": 99.63, "gamma": 111.46}, "sites": [["Ti", "1a", 0, 0, 0], ["Ti", "1a", 0.0069, 0.3738, 0.6143], ["Ti", "1a", 0.0692, 0.8874, 0.5888], ["Ti", "1a", 0.1255, 0.2919, 0.2165], ["Ti", "1a", 0.1959, 0.8077, 0.1977], ["Ti", "1a", 0.2266, 0.175, 0.812], ["Ti", "1a", 0.3008, 0.697, 0.7906], ["Ti", "1a", 0.3117, 0.0939, 0.4088], ["Ti", "1a", 0.3769, 0.6124, 0.3901], ["Ti", "1a", 0.4104, 0.9786, 0.0117], ["Ti", "1a", 0.4851, 0.4973, 0.998], ["Ti", "1a", 0.534, 0.8657, 0.6244], ["Ti", "1a", 0.5957, 0.3833, 0.6093], ["Ti", "1a", 0.6083, 0.7862, 0.2087], ["Ti", "1a", 0.692, 0.3073, 0.1948], ["Ti", "1a", 0.714, 0.6932, 0.8044], ["Ti", "1a", 0.7802, 0.2096, 0.7888], ["Ti", "1a", 0.8989, 0.1028, 0.3941], ["Ti", "1a", 0.9179, 0.483, 0.0197], ["Se", "1a", 0.0304, 0.5272, 0.2472], ["Se", "1a", 0.0943, 0.2878, 0.9778], ["Se", "1a", 0.1104, 0.8878, 0.825], ["Se", "1a", 0.1753, 0.6574, 0.5596], ["Se", "1a", 0.2367, 0.3337, 0.454], ["Se", "1a", 0.304, 0.098, 0.1822], ["Se", "1a", 0.3052, 0.6907, 0.0246], ["Se", "1a", 0.3799, 0.4555, 0.762], ["Se", "1a", 0.4218, 0.1053, 0.6417], ["Se", "1a", 0.5039, 0.9008, 0.3864], ["Se", "1a", 0.5148, 0.4989, 0.2302], ["Se", "1a", 0.577, 0.2599, 0.9618], ["Se", "1a", 0.6353, 0.9317, 0.8538], ["Se", "1a", 0.6947, 0.6717, 0.5704], ["Se", "1a", 0.713, 0.295, 0.4277], ["Se", "1a", 0.7781, 0.0637, 0.1604], ["Se", "1a", 0.8289, 0.7231, 0.0453], ["Se", "1a", 0.905, 0.4983, 0.7863], ["Se", "1a", 0.9108, 0.0896, 0.6291], ["Se", "1a", 0.9751, 0.8592, 0.3578]], "relaxed_in": "r²SCAN", "starting_structure": "a calculated one from the Materials Project"}, "values": {"magnetic_order": "antiferromagnetic", "kind_of_order_is_decided_in_this_method": false, "net_moment_μB_per_formula_unit": 0.0, "site_moments_μB": {"Ti8": [0.75, -0.75], "Ti9": [0.83, -0.83], "Ti18": [0.66, -0.66], "Ti11": [0.79, -0.79], "Ti7": [0.6, -0.6], "Ti10": [0.34, -0.34], "Ti6": [0.91, -0.91], "Ti13": [0.73, -0.73], "Ti5": [0.71, -0.71], "Ti12": [0.68, -0.68], "Ti4": [0.78, -0.78], "Ti14": [0.85, -0.85], "Ti2": [0.69, -0.69], "Ti15": [0.61, -0.61], "Ti3": [0.96, -0.96], "Ti17": [0.72, -0.72], "Ti1": [0.85, -0.85], "Ti16": [0.68, -0.68], "Ti19": [0.48, -0.48]}}, "ground_state": {"method": "r²SCAN", "program": "dft", "energy_above_hull_meV_per_atom": 17}, "notes_on_the_results": {"notes": ["By their coarse meshes of k-points, the list's energies can be several meV off.", "The crystal's relaxation began in space group P-1 with 39 atoms in the primitive cell, and didn't keep that symmetry.", "The magnetic order is undecided, since the lowest states are too close to rank with confidence. One of them has a net moment of 8.3 μB per formula unit, and the values are for another. Spins are opposed in all of the Ti12–Ti7 pairs at 2.94 Å and in all of the Ti16–Ti7 pairs at 2.97 Å. The pairs that Se bridges at over 140° are Ti–Se–Ti at 4.88 Å (141°), all parallel; Ti–Se–Ti at 4.92 Å (140 to 144°), half opposed; and Ti–Se–Ti at 4.96 Å (142°), all opposed.", "This is the lowest state found from 84 collinear starts. The list's distances and energies, per magnetic atom, are from rougher runs with fewer k-points, on one structure from earlier in the search, far from the final one. The order that ends lowest has all at 3.13 Å, all at 3.16 Å, all at 3.19 Å, none at 3.21 Å, 7/10 at 3.25 Å, all at 3.29 Å, 3/4 at 3.38 Å, half at 4.69 Å, 3/10 at 4.73 Å and 39% at 4.83 Å opposed. With the two compared states relaxed and with the full k-points, this state lies 38 meV per magnetic atom below the state that parallel spins led to. Some spins of a parallel start turned over by themselves, so there is no relaxed parallel state to compare with. The list leaves out further states, from −3.5 up. The atoms that count as magnetic here are 89% of the Ti.", "This order ends lower than any in the list, after a relaxation that shifts atoms by up to 0.36 Å."]}}